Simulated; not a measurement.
{"material": "amorphous SiO₂/largely crystalline HfO₂ with an oxide layer of 50% La and 50% Pa", "family": "dipole layers between amorphous silica and largely crystalline hafnia", "design": {"dopant": "La", "codopant": "Pa", "share": 50}, "added_cations_1e14_per_cm2": {"La": 3.63, "Pa": 3.63}, "method": "Learned potentials made this structure. NEP89 quenched the two films, and PET-MAD relaxed them, and then, with every mass set to 25 u, melted the middle of the stack at 5000 K, held it at 3200 K for 4.5 ps, cooled it to 1400 K in 9 ps and then to 100 K, and relaxed it. r²SCAN at 500 eV (PAW, Γ point, dipole correction) then relaxed it for up to 12 steps, towards 0.12 eV/Å. Atoms tagged 0 stayed where the potentials put them, and those tagged 2 moved as one body. The undoped stacks' and crystalline oxides' values were calculated beforehand in the DFT code, with the same PAW files. A threshold shift is the vacuum step of a blank, which is the same stack with a layer of HfO₂, less this stack's.", "check_against_measurements": "This method missed its check: for six elements, differences between mean shifts were 0.32 V off, where 0.25 was allowed and predicting no change gives 0.44. That supports a large change's direction, and not its size. The other quantities are unchecked. No measured shift was compared for Pa.", "limits": "There is no silicon channel, gate metal or fixed charge, and the layer was put at the interface by hand. The potentials have no explicit long-range electrostatics. PET-MAD's energies favour large dipoles more than r²SCAN's do, so it probably exaggerates differences between layers. The slab's free faces can set its gap. The melt's height is fixed by an assumed volume for each oxide, which the added thickness mostly repeats.", "note": "This is one small glass. Its step scatters from glass to glass by 0.6 to 1.2 V, depending on the layer, so only the mean of many is a prediction. A state's shares are as the DFT code divides it among the atoms, and another division would give other shares.", "zero_of_the_shifts": "The blank only adds HfO₂ to HfO₂, which should shift nothing, yet its vacuum step lies 0.26 ± 0.05 V from that of the stack with no layer, for an unknown cause. So the zero of these shifts is unsure by about that much, and those from the blank were mostly more negative than the measured ones.", "threshold_shift_of_all_cells_V": {"mean": -0.387, "standard_error": 0.07, "cells": 128, "mean_from_the_stack_with_no_layer": -0.122}, "r2SCAN": {"vacuum_step_hafnia_less_silica_eV": -1.3, "slab_gap_eV": 2.707, "highest_filled_state_shares": {"O": 0.93, "Si": 0.0, "Hf": 0.06, "Pa": 0.0, "La": 0.01}, "lowest_empty_state_shares": {"O": 0.12, "Si": 0.0, "Hf": 0.0, "Pa": 0.87, "La": 0.0}, "threshold_shift_V": -0.623, "largest_force_left_eV_per_angstrom": 0.09, "dopants": {"La": {"effective_coordination_number": 5.24, "oxygen_bond_angstrom": 2.421, "share_of_its_oxygens_on_Si": 0.47, "share_of_its_oxygens_on_Hf": 0.47}, "Pa": {"effective_coordination_number": 5.57, "oxygen_bond_angstrom": 2.187, "share_of_its_oxygens_on_Si": 0.32, "share_of_its_oxygens_on_Hf": 0.53}}, "Si_O_Si_bridges": 41, "oxygens_on_one_Si": 14, "O_O_bonds": 0}, "structure_from_the_learned_potentials": {"cell_angstrom": [10.5, 10.5, 30.0], "elements": "O O O O O Si O Si O O O O Si O Si O Si O Si O O O O Si O Si Si Si O Si O O O Si O Si Si O Si Si O O Si O O Si O Si O O O O O O O Si Si O O O O Si O O O O O O Si O O Si O O O O Hf O Hf Hf Hf Hf O O O O O O O Hf O O O O O O Hf O Hf Hf O O O O O O Hf O O O O Hf O Hf O O O Hf O Hf O O O O Hf O O O O O Hf Hf Hf O O Hf Hf O O Hf O Hf Hf Hf O O O Pa La O O O O La O Pa La La O Pa O O O O O O Pa O", "tags": "111010001010100110011111111010010001111111010010001100111010000001000010112111222221212221211121221211112122112121212222221122122212111112112112111111111111111111111111", "positions_angstrom": [[5.25, 0.681, 10.908], [2.554, 7.676, 10.049], [5.364, 4.635, 12.367], [7.817, 4.798, 8.161], [7.64, 5.644, 13.264], [1.522, 1.25, 6.41], [5.402, 3.393, 7.904], [4.64, 0.647, 6.541], [7.732, 5.444, 18.496], [2.52, 8.545, 5.59], [4.221, 4.735, 9.904], [1.077, 5.396, 6.891], [4.82, 10.418, 9.561], [9.558, 6.74, 8.122], [8.636, 4.002, 7.005], [9.539, 0.732, 9.139], [2.878, 7.556, 11.622], [3.071, 0.876, 6.296], [10.462, 2.067, 8.764], [3.923, 8.539, 12.388], [9.593, 0.945, 11.717], [7.494, 7.119, 9.149], [2.896, 0.786, 12.758], [8.189, 6.354, 11.962], [2.551, 3.14, 14.142], [0.005, 8.432, 12.298], [6.476, 7.884, 18.341], [1.106, 8.886, 6.307], [9.424, 7.28, 12.409], [4.436, 5.568, 5.909], [0.708, 10.421, 5.847], [0.09, 2.84, 10.189], [4.964, 9.688, 5.908], [10.241, 6.297, 6.703], [1.336, 2.779, 5.804], [0.948, 2.845, 14.168], [4.049, 4.618, 11.486], [7.976, 9.564, 10.46], [3.389, 2.321, 12.991], [9.375, 10.388, 10.509], [3.299, 6.019, 11.972], [8.835, 5.54, 10.656], [2.011, 4.146, 6.437], [10.469, 9.221, 10.881], [1.316, 8.785, 7.934], [4.153, 4.334, 8.389], [0.397, 3.409, 15.575], [5.995, 3.208, 6.38], [0.04, 7.7, 5.925], [4.352, 5.691, 7.53], [1.511, 7.842, 12.462], [10.368, 9.288, 13.663], [7.597, 3.036, 6.274], [9.241, 5.176, 6.035], [3.198, 10.114, 9.576], [9.753, 2.579, 11.616], [7.012, 8.277, 10.129], [9.753, 3.099, 7.746], [6.941, 7.401, 11.547], [5.626, 4.54, 5.515], [3.855, 8.33, 7.829], [4.02, 8.399, 6.199], [4.667, 7.1, 5.463], [5.421, 1.825, 5.776], [1.115, 1.322, 7.955], [5.626, 8.972, 9.684], [2.792, 3.655, 7.79], [5.012, 0.698, 8.126], [2.661, 8.774, 8.851], [3.067, 4.83, 5.395], [3.204, 3.256, 11.684], [8.626, 5.834, 9.091], [4.914, 2.154, 13.489], [4.097, 1.496, 19.358], [2.258, 1.985, 24.604], [5.885, 3.093, 21.043], [3.889, 6.369, 19.902], [2.093, 1.954, 17.164], [7.507, 8.382, 24.177], [2.256, 5.796, 23.082], [0.507, 8.383, 24.179], [0.507, 3.132, 24.179], [7.508, 6.909, 22.789], [7.347, 3.454, 16.141], [0.506, 9.634, 22.594], [9.44, 0.008, 20.999], [0.508, 1.661, 22.789], [5.758, 7.237, 24.603], [0.508, 4.384, 22.596], [7.662, 1.912, 17.425], [9.255, 9.676, 24.55], [2.318, 0.3, 21.014], [3.816, 4.415, 19.291], [0.273, 7.759, 19.67], [9.256, 1.985, 24.603], [9.104, 3.165, 20.527], [4.008, 8.382, 24.18], [7.506, 1.66, 22.789], [4.031, 10.043, 20.111], [5.756, 5.796, 23.081], [5.677, 5.443, 15.468], [0.284, 5.122, 18.613], [1.223, 2.77, 20.012], [6.72, 3.21, 18.676], [2.257, 7.236, 24.605], [0.944, 9.995, 16.246], [5.756, 0.547, 23.078], [9.257, 7.235, 24.604], [5.772, 0.239, 21.024], [10.291, 7.458, 17.104], [4.005, 4.382, 22.598], [0.894, 9.347, 20.589], [7.506, 9.633, 22.593], [6.103, 4.672, 17.225], [4.005, 9.632, 22.596], [8.83, 0.784, 16.071], [2.254, 9.677, 24.553], [2.256, 0.547, 23.08], [0.507, 6.91, 22.79], [9.257, 0.547, 23.078], [5.757, 1.986, 24.604], [5.756, 4.428, 24.555], [5.654, 5.814, 20.91], [9.183, 5.694, 20.823], [7.507, 3.132, 24.179], [4.007, 1.66, 22.79], [3.359, 9.789, 18.04], [4.006, 6.908, 22.793], [7.505, 4.383, 22.596], [2.254, 4.427, 24.556], [7.372, 4.329, 20.344], [9.257, 5.796, 23.08], [7.451, 9.848, 20.362], [7.854, 8.025, 19.365], [7.116, 0.699, 13.638], [0.226, 1.395, 16.442], [4.073, 3.043, 20.684], [9.256, 4.425, 24.552], [0.585, 10.404, 18.925], [10.054, 1.581, 19.7], [5.757, 9.678, 24.552], [0.436, 4.511, 20.508], [9.386, 6.615, 18.737], [4.007, 3.131, 24.18], [8.309, 3.166, 11.862], [5.427, 6.619, 18.331], [2.196, 5.594, 20.957], [4.087, 1.225, 17.093], [2.159, 4.333, 17.321], [2.883, 8.308, 20.216], [4.456, 3.368, 16.915], [9.711, 2.362, 17.904], [2.425, 8.053, 15.443], [7.009, 3.37, 13.714], [5.701, 9.045, 19.241], [2.042, 9.747, 14.296], [8.154, 9.326, 15.19], [5.357, 6.653, 13.712], [6.081, 0.772, 16.867], [1.667, 8.344, 17.552], [2.715, 6.573, 18.079], [8.032, 0.703, 19.082], [0.797, 1.242, 14.438], [0.243, 3.196, 12.776], [3.827, 0.039, 15.118], [6.191, 8.803, 14.025], [5.387, 10.46, 13.001], [7.047, 8.228, 16.891]]}, "structure_after_r2SCAN": {"cell_angstrom": [10.5, 10.5, 30.0], "elements": "O O O O O Si O Si O O O O Si O Si O Si O Si O O O O Si O Si Si Si O Si O O O Si O Si Si O Si Si O O Si O O Si O Si O O O O O O O Si Si O O O O Si O O O O O O Si O O Si O O O O Hf O Hf Hf Hf Hf O O O O O O O Hf O O O O O O Hf O Hf Hf O O O O O O Hf O O O O Hf O Hf O O O Hf O Hf O O O O Hf O O O O O Hf Hf Hf O O Hf Hf O O Hf O Hf Hf Hf O O O Pa La O O O O La O Pa La La O Pa O O O O O O Pa O", "tags": "111010001010100110011111111010010001111111010010001100111010000001000010112111222221212221211121221211112122112121212222221122122212111112112112111111111111111111111111", "positions_angstrom": [[5.294, 0.671, 10.865], [2.573, 7.626, 10.0], [5.33, 4.646, 12.417], [7.817, 4.798, 8.161], [7.616, 5.696, 13.263], [1.522, 1.25, 6.41], [5.402, 3.393, 7.904], [4.64, 0.647, 6.541], [8.12, 5.111, 18.315], [2.52, 8.545, 5.59], [4.259, 4.719, 9.909], [1.077, 5.396, 6.891], [4.805, 10.411, 9.541], [9.558, 6.74, 8.122], [8.636, 4.002, 7.005], [9.496, 0.737, 9.062], [2.81, 7.434, 11.574], [3.071, 0.876, 6.296], [10.462, 2.067, 8.764], [3.779, 8.452, 12.402], [9.476, 0.851, 11.631], [7.445, 7.079, 9.065], [2.981, 0.668, 12.677], [8.094, 6.428, 11.95], [2.641, 2.977, 14.125], [-0.032, 8.444, 12.187], [6.883, 7.554, 18.107], [1.106, 8.886, 6.307], [9.19, 7.528, 12.446], [4.436, 5.568, 5.909], [0.708, 10.421, 5.847], [0.136, 2.761, 10.223], [4.964, 9.688, 5.908], [10.241, 6.297, 6.703], [1.336, 2.779, 5.804], [1.074, 2.505, 14.264], [4.052, 4.571, 11.486], [7.938, 9.492, 10.34], [3.456, 2.202, 12.924], [9.317, 10.337, 10.388], [3.217, 5.915, 11.954], [8.858, 5.653, 10.676], [2.011, 4.146, 6.437], [10.449, 9.186, 10.746], [1.316, 8.785, 7.934], [4.153, 4.334, 8.389], [0.58, 3.037, 15.685], [5.995, 3.208, 6.38], [0.04, 7.7, 5.925], [4.352, 5.691, 7.53], [1.377, 7.644, 12.321], [10.536, 9.322, 13.536], [7.597, 3.036, 6.274], [9.241, 5.176, 6.035], [3.18, 10.116, 9.577], [9.797, 2.457, 11.642], [6.941, 8.222, 10.043], [9.753, 3.099, 7.746], [6.811, 7.354, 11.447], [5.626, 4.54, 5.515], [3.855, 8.33, 7.829], [4.02, 8.399, 6.199], [4.667, 7.1, 5.463], [5.421, 1.825, 5.776], [1.115, 1.322, 7.955], [5.56, 8.945, 9.649], [2.792, 3.655, 7.79], [5.012, 0.698, 8.126], [2.661, 8.774, 8.851], [3.067, 4.83, 5.395], [3.254, 3.174, 11.648], [8.626, 5.834, 9.091], [4.998, 2.047, 13.405], [4.474, 1.083, 19.202], [2.628, 1.558, 24.427], [6.278, 2.686, 20.886], [4.293, 5.964, 19.71], [2.494, 1.565, 17.04], [7.878, 7.956, 24.0], [2.626, 5.37, 22.905], [0.878, 7.957, 24.003], [0.878, 2.706, 24.002], [7.878, 6.483, 22.612], [7.625, 3.181, 16.01], [0.877, 9.208, 22.418], [9.807, -0.379, 20.806], [0.878, 1.234, 22.613], [6.129, 6.811, 24.426], [0.878, 3.957, 22.42], [8.008, 1.617, 17.255], [9.626, 9.25, 24.374], [2.657, -0.164, 20.8], [4.271, 4.006, 19.104], [0.752, 7.502, 19.338], [9.627, 1.558, 24.426], [9.439, 2.9, 20.454], [4.378, 7.956, 24.004], [7.877, 1.233, 22.612], [4.402, 9.604, 19.918], [6.127, 5.369, 22.904], [5.799, 5.099, 15.393], [0.68, 4.746, 18.463], [1.543, 2.4, 19.888], [7.046, 2.9, 18.531], [2.627, 6.809, 24.429], [1.318, 9.471, 16.114], [6.127, 0.12, 22.902], [9.628, 6.809, 24.428], [6.109, -0.193, 20.859], [10.796, 6.928, 16.884], [4.376, 3.956, 22.421], [1.12, 9.124, 20.331], [7.877, 9.207, 22.416], [6.375, 4.343, 17.133], [4.376, 9.206, 22.419], [9.209, 0.395, 16.052], [2.625, 9.251, 24.377], [2.627, 0.121, 22.903], [0.878, 6.484, 22.613], [9.628, 0.121, 22.901], [6.127, 1.56, 24.427], [6.127, 4.001, 24.379], [6.074, 5.422, 20.731], [9.608, 5.41, 20.631], [7.877, 2.705, 24.003], [4.378, 1.234, 22.614], [3.701, 9.428, 17.866], [4.377, 6.482, 22.616], [7.875, 3.956, 22.419], [2.624, 4.0, 24.379], [7.702, 4.004, 20.183], [9.628, 5.37, 22.904], [7.785, 9.491, 20.16], [8.272, 7.711, 19.099], [7.235, 0.604, 13.594], [0.603, 0.852, 16.608], [4.473, 2.636, 20.506], [9.627, 3.999, 24.376], [0.823, 10.246, 18.638], [10.296, 1.337, 19.623], [6.128, 9.251, 24.376], [0.835, 4.175, 20.352], [9.791, 6.232, 18.54], [4.378, 2.705, 24.004], [8.446, 3.224, 11.885], [5.831, 6.293, 18.175], [2.601, 5.188, 20.777], [4.468, 0.838, 16.939], [2.463, 3.913, 17.09], [3.395, 7.832, 19.95], [4.793, 2.937, 16.756], [10.001, 2.062, 17.833], [2.906, 7.709, 15.191], [7.048, 3.394, 13.68], [6.126, 8.749, 18.974], [2.25, 9.469, 14.121], [8.296, 9.158, 14.924], [5.237, 6.597, 13.892], [6.471, 0.426, 16.654], [2.127, 7.846, 17.331], [3.172, 6.103, 17.829], [8.304, 0.444, 18.992], [1.143, 0.906, 14.576], [0.315, 2.792, 12.885], [4.066, -0.221, 14.889], [6.265, 8.687, 13.856], [5.507, 10.416, 12.936], [7.378, 7.838, 16.62]]}, "run_times": ["melt and quench of 2 cells with the learned potential PET-MAD, 64 runs (168 atoms): 1,933 to 6,230 s each on 4 vCPUs (AMD EPYC, Intel Xeon).", "r²SCAN relaxation, 128 runs (168 atoms): 371 to 2,107 s each on 16 vCPUs (AMD EPYC, Intel Xeon).", "HSE06 single point, 4 runs (168 atoms): 621 to 896 s each on 16 vCPUs (AMD EPYC, Intel Xeon)."]}